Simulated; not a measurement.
{"formula": "Hf8Co3Pd", "space_group": "C222", "property": "plasma frequency and Fermi velocity", "method": {"name": "r²SCAN", "program": "The DFT code and BoltzTraP2 26.3.1", "known_error": "In our tests on 28 metals, its plasma frequencies missed the measured ones by 13% in the median and were mostly too high, most of all in the magnets Fe and FeSn, at 1.7 and 2.6 times the measured."}, "notes": ["BoltzTraP2 interpolated the bands from 1144 irreducible k-points. The sums over the Fermi surface are at 300 K, without spin–orbit coupling. The plasma frequency is Drude's, unscreened. All electrons are taken to have one mean free path λ, which isn't calculated. Correlations that make electrons heavier are left out.", "These are the figures of the magnetic order that is given, and can change much with that order.", "The remaining notes are on the crystal's structure and ground state.", "r²SCAN puts the magnetic metals Cr, Fe and Co too low in energy beside many of their compounds, so one that has been made can seem unstable, most of all where that element is among its competing phases.", "r²SCAN can give a metal moments that are too large, or that the real one lacks, and can choose the wrong order."], "structure": {"cell": {"a": 5.524, "b": 8.954, "c": 8.945}, "sites": [["Hf", "4k", 0.25, 0.25, 0.5816], ["Hf", "4k", 0.25, 0.25, 0.9253], ["Hf", "8l", 0.2451, 0.4225, 0.2406], ["Co", "2a", 0, 0, 0], ["Co", "2b", 0, 0.5, 0], ["Co", "2c", 0.5, 0, 0.5], ["Pd", "2d", 0, 0, 0.5]], "relaxed_in": "r²SCAN", "starting_structure": "a calculated one, made by putting other elements into a structure from the Materials Project or the Crystallography Open Database and relaxing it with the learned potential PET-OMat"}, "values": {"plasma_frequency_eV": 2.01, "rms_fermi_velocity_1e5_m_per_s": 2.22, "resistivity_times_mean_free_path_1e-16_ohm_m2": 29.6, "lowest_plasma_frequency_eV": 1.85, "highest_plasma_frequency_eV": 2.11, "resistivity_times_mean_free_path_along_best_axis_1e-16_ohm_m2": 27.1, "resistivity_times_mean_free_path_along_worst_axis_1e-16_ohm_m2": 32.9, "spin_polarisation_of_current_percent": -33}, "ground_state": {"method": "r²SCAN", "program": "dft", "energy_above_hull_meV_per_atom": 81, "magnetic_order": "ferrimagnetic"}, "notes_on_the_results": {"notes": ["The plasma frequency is 2.11 eV along b, 2.07 along a and 1.85 along c, with a root mean square of 2.01.", "The resistivity times λ is 27.1 × 10⁻¹⁶ Ω m² along b, 29.5 along a and 32.9 along c, with a harmonic mean of 29.6.", "The mean plasma frequency is 1.16 eV for the majority spin and 1.64 eV for the minority spin, which add in squares. In these sums the two spins have 0.26 and 0.32 states per eV and atom, with root-mean-square velocities of 1.91 and 2.44 × 10⁵ m/s. With one relaxation time, the current's spin polarisation is 33%, in favour of the minority spin."]}, "run_times": {"this_property": ["r²SCAN single point with band energies, 9 runs (12 atoms, 384 k-points, spin-polarised): from 48 s (bands at 80 k-points) to 5.0 min (bands at 381 k-points) on 16 vCPUs, summing to 22 min.", "BoltzTraP2, band interpolation and Boltzmann transport, 4 runs (12 atoms, 21 bands): from 4 s (80 irreducible k-points) to 10 s (1,144 irreducible k-points) on 4 vCPUs (Intel Xeon), summing to 23 s.", "Together these used 6.0 vCPU-hours."]}}